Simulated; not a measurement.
{"formula": "Sr2Pd4Bi3", "space_group": "Cmce", "property": "relaxed structure and formation energy", "method": {"name": "r²SCAN", "program": "dft", "known_error": "On compounds other than oxides and halides in our tests, it missed measured formation enthalpies by 0.06 eV per atom and volumes by 1.6% on average. Its competing phases and elements may have used any of our builds. Put on one zero, their energies agreed within 0.13 meV per atom in nine of ten, but about one magnetic run in fifty ended in another state."}, "notes": ["A learned potential took the relaxation's first steps, and DFT finished it. No distortion of lower symmetry was looked for, except any that an order of spins or orbitals brings, so the crystal may be unstable against one.", "The values with spin–orbit coupling rest on a further run, with no atom moved. All the others leave it out. In our tests on four compounds of Pb, formation energies lay 0.12 eV per atom below measured enthalpies on average without the coupling, and 0.03 below with it.", "The hull is built from a list of measured and predicted phases of these elements, in the same method. Most of those were relaxed by a learned potential and then loosely by DFT, which in a few left the potential's cell as it was.", "In our tests the cohesive energies of 22 transition metals missed by 0.4 eV per atom on average, and a compound carries its elements' errors in proportion.", "Without spin–orbit coupling, which lowers free atoms of Tl, Pb, Bi and Po, the cohesive energy is too high.", "The states at the Fermi level are averaged over about 0.1 eV.", "A label such as Pd1 counts that element's sites, in the structure's order.", "The formation energy is relative to fcc Sr (ferromagnetic in r²SCAN, unlike the real metal; the moments lower that metal by about 8 meV per Sr atom), fcc Pd (ferromagnetic in r²SCAN, unlike the real metal; the moments lower that metal by about 10 meV per Pd atom) and rhombohedral Bi.", "Our list of phases has no other structure of this formula, so none was compared."], "structure": {"cell": {"a": 6.582, "b": 17.105, "c": 7.602}, "sites": [["Sr", "8f", 0, 0.101, 0.414], ["Pd", "8e", 0.25, 0.4256, 0.25], ["Pd", "8f", 0, 0.1664, 0.0061], ["Bi", "4a", 0, 0, 0], ["Bi", "8e", 0.25, 0.259, 0.25]], "relaxed_in": "r²SCAN", "before_relaxation": {"source": "a calculated one from the Alexandria database", "space_group": "Cmce", "cell": {"a": 6.623, "b": 17.311, "c": 7.665}, "sites": [["Sr", "8f", 0, 0.1006, 0.4123], ["Pd", "8e", 0.25, 0.4259, 0.25], ["Pd", "8f", 0, 0.166, 0.0075], ["Bi", "4a", 0, 0, 0], ["Bi", "8e", 0.25, 0.2596, 0.25]]}}, "values": {"formation_energy_eV_per_atom": -0.612, "energy_above_hull_meV_per_atom": 45, "cohesive_energy_eV_per_atom": 3.59, "band_gap_eV": 0.0, "states_at_fermi_level_per_eV_per_atom": 0.33, "unenhanced_sommerfeld_coefficient_mJ_per_K2_per_mol_of_atoms": 0.79, "density_g_per_cm3": 9.53, "volume_Å3_per_atom": 23.77, "magnetic_order": "none", "formation_energy_with_spin_orbit_eV_per_atom": -0.573, "band_gap_with_spin_orbit_eV": 0.0, "states_at_fermi_level_with_spin_orbit_per_eV_per_atom": 0.35, "dimensions_of_bonding": 3, "is_polar": false, "nearest_neighbours_Å": {"Pd–Bi": 2.82, "Sr–Pd": 3.07}, "neighbours": {"Sr": "7 Pd at 3.07 to 3.64 Å, 7 Bi at 3.40 to 3.87 Å and 1 Sr at 3.70 Å", "Pd1": "3 Bi (2 at 2.82 and 1 at 2.85 Å), 4 Pd (2 at 3.00 and 2 at 3.29 Å) and 4 Sr (2 at 3.07 and 2 at 3.64 Å)", "Pd2": "5 Bi (3 at 2.85 and 2 at 2.94 Å), 2 Pd at 3.00 Å and 3 Sr (1 at 3.30 and 2 at 3.53 Å)", "Bi1": "6 Pd (4 at 2.82 and 2 at 2.85 Å) and 6 Sr (2 at 3.59 and 4 at 3.77 Å) [icosahedron]", "Bi2": "5 Pd (3 at 2.85 and 2 at 2.94 Å), 2 Bi at 3.29 Å and 2 Sr at 3.40 Å [2 more Sr at 3.87 Å]"}, "lowest_mixture_of_other_formulas": [{"formula": "SrPd2Bi2", "space_group": "P2_1/m", "share_of_atoms": 0.556, "formation_energy_eV_per_atom": -0.636, "structure_is_from": "the Materials Project"}, {"formula": "SrPd2Bi", "space_group": "Pna2_1", "share_of_atoms": 0.444, "formation_energy_eV_per_atom": -0.682, "structure_is_by_analogy": true}], "energy_above_that_mixture_meV_per_atom": 45}, "notes_on_the_results": {"notes": ["The relaxed crystal is itself among the listed phases, one from Alexandria.", "No lower state came from starting with parallel spins."]}, "run_times": {"relaxation_and_ground_state": ["The learned potential PET-MAD, first guess at the structure, which DFT may not use (18 atoms): 14 s on 4 vCPUs (AMD EPYC).", "r²SCAN single point, 4 runs (18 atoms): from 22 s (24 k-points, spin-polarised) to 42 s (72 k-points, spin-polarised, light settings) on 4 vCPUs, summing to 2.0 min.", "r²SCAN single point (18 atoms, 216 k-points): 22 s on 16 vCPUs (AMD EPYC).", "r²SCAN relaxation (18 atoms, 96 k-points, 5 steps): 13 s on 16 vCPUs (AMD EPYC).", "r²SCAN relaxation (18 atoms, 216 k-points, 4 steps): 4 s on one H100 GPU.", "r²SCAN single point with band energies (18 atoms, 120 k-points, bands at 110 k-points): 3 s on one H100 GPU.", "r²SCAN single point with density of states (18 atoms, 48 k-points, 384-point k-mesh for the density of states): 1.7 min on 4 vCPUs (Intel Xeon Platinum 8175M).", "r²SCAN+SOC single point with density of states (18 atoms, 48 k-points, 384-point k-mesh for the density of states): 94 s on 16 vCPUs (Intel Xeon Platinum 8259CL).", "Together these used 50 vCPU-minutes and 7 s of an H100."]}}